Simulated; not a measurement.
{"formula": "PrYbSe3", "space_group": "Cmcm", "property": "lattice thermal conductivity", "of": {"temperature_K": 300}, "method": {"name": "the phonons' Boltzmann equation with three-phonon, four-phonon and isotope scattering but none by electrons or spins, and wave-like tunnelling between branches, on forces from r²SCAN+rVV10", "program": "Our DFT code, phono3py 4.13 and FourPhonon 1.3, with our own scripts for the force constants", "known_error": "In our test on six metals, against the lattice's part in published calculations that have the electrons' scattering, three came within 15% and three were about 2 to 4 times too high, and four carbides and nitrides that we checked for their high values were 4 to 9 times too high."}, "notes": ["The conductivity is a mean over directions, for the perfect lattice as it is at 0 K, whether or not that survives to this temperature.", "The force constants were fitted to the forces in 64 randomly displaced supercells, without the long-range forces of Born charges, which need a gap.", "The strongest bonds set the cubic forces' share, which says little of a loosely held atom.", "The carriers' medians are weighted by the heat that each mode carries, and that of the free path needn't be the product of the other two. These medians follow whichever modes still carry the heat, so more scattering can raise them.", "The carriers' speed along a direction is only its part that way, and the figures that name no direction are of the mean.", "Branches are counted from the lowest at each wavevector.", "The phonons' mesh has 1,050 wavevectors, and a listed mode's share of the heat is that of all its equivalent wavevectors together. The modes nearest Γ also stand for the longer waves that the mesh misses, so their shares, and those of the lowest frequencies, depend on the mesh.", "Tunnelling between branches is in the conductivity, and is left out of the shares of the heat and of the medians.", "The 4f levels of Pr, which scatter phonons and hold heat in a real crystal, are left out.", "An element's sites are numbered in the order in which the structure lists them.", "The heat capacity and the diffusivity too are the vibrations' alone.", "The supercells' electrons are smeared by 0.2 eV, which weakens any anomaly that comes from the Fermi surface.", "Wavevectors q are in the reciprocal axes of the conventional cell.", "Our tests of these vibrations against measurement had no crystal with a partly filled 4f shell in the core.", "The values leave out spin–orbit coupling.", "The remaining notes are on the crystal's structure and ground state.", "Pr is calculated as trivalent, with its 4f electrons held in the core, so their moment and levels are left out. Its PAW file is pslibrary's, regenerated with an added f projector that was set by agreement with VASP.", "r²SCAN binds trivalent Yb too weakly, by about 0.6 eV for each Yb atom beyond its usual error, and divalent YbCl₂ by 0.4, in our tests against measurement. It also puts Yb's filled 4f levels too high, which narrows the gap of a compound of divalent Yb or closes it.", "The ground state's values with spin–orbit coupling are our DFT code's without it, plus the changes that VASP finds in r²SCAN, since our DFT code can't add it with our PAW files that hold 4f electrons in the core.", "r²SCAN+rVV10 can give a metal moments that are too large, or that the real one lacks, and can choose the wrong order."], "caution": "Some of these results are doubtful; see the notes after them.", "values": {"conductivity_W_per_m_K": 2.2, "conductivity_by_axis_W_per_m_K": {"a": 3.4, "b": 1.5, "c": 1.7}, "isotopically_pure_conductivity_W_per_m_K": 2.2, "conductivity_in_100_nm_grains_W_per_m_K": 1.7, "conductivity_by_axis_within_one_100_nm_grain_W_per_m_K": {"a": 2.5, "b": 1.1, "c": 1.4}, "frequency_below_which_heat_is_carried_in_100_nm_grains_cm-1": {"50%": 57, "90%": 130}, "percent_of_heat_by_the_lowest_three_branches_in_100_nm_grains": 49, "lattice_thermal_diffusivity_mm2_per_s": 1.4, "isochoric_heat_capacity_MJ_per_m3_K": 1.52, "heat_carriers": {"median_free_path_nm": 13, "median_speed_km_per_s": 1.6, "median_lifetime_ps": 8.3, "percent_of_heat_capacity_that_carries_half_the_heat": 2.3}, "heat_carriers_along_the_best_direction": {"median_speed_km_per_s": 1.4, "median_lifetime_ps": 8.4, "percent_of_heat_capacity_that_carries_half_the_heat": 1.7}, "heat_carriers_along_the_worst_direction": {"median_speed_km_per_s": 1.2, "median_lifetime_ps": 12, "percent_of_heat_capacity_that_carries_half_the_heat": 0.48}, "frequency_below_which_heat_is_carried_cm-1": {"50%": 48, "90%": 123}, "percent_of_heat_by_frequency_cm-1": {"0 to 20": 15, "20 to 40": 27, "40 to 60": 22, "60 to 80": 13, "80 to 100": 7, "100 to 120": 5, "120 to 140": 6, "over 140": 5}, "percent_of_heat_by_branch": {"1": 15, "2": 19, "3": 26, "4": 4, "5": 6, "6": 3, "7 to 30": 28}, "modes_that_carry_the_most_heat": [{"branch": 3, "at": "q = (1/15, 0, 0)", "equivalent_wavevectors": 2, "frequency_cm-1": 23, "speed_km_per_s": 4.1, "lifetime_ps": 79, "percent_of_heat": 4.1}, {"branch": 3, "at": "q = (0, 1/5, 0)", "equivalent_wavevectors": 2, "frequency_cm-1": 17, "speed_km_per_s": 3.3, "lifetime_ps": 100, "percent_of_heat": 3.1}, {"branch": 2, "at": "q = (1/15, 1/5, 0)", "equivalent_wavevectors": 4, "frequency_cm-1": 15, "speed_km_per_s": 2.0, "lifetime_ps": 130, "percent_of_heat": 2.6}, {"branch": 3, "at": "q = (1/15, 1/5, 0)", "equivalent_wavevectors": 4, "frequency_cm-1": 29, "speed_km_per_s": 3.8, "lifetime_ps": 31, "percent_of_heat": 2.1}, {"branch": 3, "at": "q = (1/15, 0, 1/7)", "equivalent_wavevectors": 4, "frequency_cm-1": 28, "speed_km_per_s": 3.8, "lifetime_ps": 29, "percent_of_heat": 2.0}, {"branch": 3, "at": "q = (1/15, 1/5, 1/7)", "equivalent_wavevectors": 8, "frequency_cm-1": 34, "speed_km_per_s": 3.6, "lifetime_ps": 14, "percent_of_heat": 1.6}, {"branch": 3, "at": "q = (0, 0, 1/7)", "equivalent_wavevectors": 2, "frequency_cm-1": 19, "speed_km_per_s": 3.8, "lifetime_ps": 40, "percent_of_heat": 1.5}, {"branch": 2, "at": "q = (1/15, 0, 1/7)", "equivalent_wavevectors": 4, "frequency_cm-1": 17, "speed_km_per_s": 2.2, "lifetime_ps": 49, "percent_of_heat": 1.2}], "heat_capacity_weighted_anharmonic_linewidth_percent_of_frequency": 1.4, "cubic_forces_at_classical_thermal_displacements_percent_of_harmonic": 19, "four_phonon_percent_of_heat_carrying_phonons_scattering": 13, "tunnelling_percent_of_conductivity": 5}, "structure": {"cell": {"a": 4.052, "b": 13.069, "c": 9.968}, "sites": [["Pr", "4c", 0, 0.2522, 0.25], ["Yb", "4a", 0, 0, 0], ["Se", "4c", 0, 0.9153, 0.25], ["Se", "8f", 0, 0.3553, 0.5643]], "relaxed_in": "r²SCAN+rVV10", "starting_structure": "a measured one from the Crystallography Open Database"}, "ground_state": {"method": "r²SCAN+rVV10", "program": "our DFT code", "energy_above_hull_meV_per_atom": 31, "magnetic_order_without_the_4f_moments_of_Pr": "antiferromagnetic"}, "notes_on_the_results": {"notes": ["The forces are those of the antiferromagnetic state that was calculated, at 0 K. Its spins then have less symmetry than the crystal, so the fit averages the force constants over their domains, and misses the harmonic forces by 1.3%. Heat that the spins carry is left out, and so is their scattering of phonons. That scattering would lower the lattice's part, above all where the spins are disordered.", "In r²SCAN+rVV10 the crystal has no gap, or one of under 0.1 eV. Heat that electrons carry, which is most of a good metal's, is left out, and so is their scattering of phonons. In our test, InAs, InSb and black phosphorus, whose calculated gaps are under 0.1 eV, came within 13% of their measured conductivities. Cu, TiC and θ-TaN came within 15% of the lattice's part in published calculations that have that scattering, but W was 4 times as high. Al was about 2 to 3.5 times as high as published even without it. TiN, HfN, TaC and NbC, which were checked for their high values, were 4 to 9 times as high as published lattice parts.", "The conductivity would be 17% higher without four-phonon scattering, and 3% lower in the relaxation-time approximation.", "Our own correction for the longest sound waves, which phono3py's mesh samples poorly, gives 9% of the conductivity.", "The grains' walls are taken to scatter every phonon. The conductivity in grains includes 0.10 W/(m K) of tunnelling, which was calculated again with the walls' scattering added to the modes' widths. The values by axis within one grain include tunnelling.", "Tunnelling isn't calculated again for the mean values without four-phonon scattering and with one isotope of each element, but is held at 0.10 W/(m K).", "By the fitted force constants, the lowest optical mode at Γ is 52 cm⁻¹, moving the atoms mostly along a, with 74% of its kinetic energy on Yb and 26% on Se (26% on Se2); and the lowest mode of the waves that double the cell, at q = (0, 0, 1/2), is 30 cm⁻¹, moving the atoms mostly along b, with 39% of its kinetic energy on Se (28% on Se2 and 11% on Se1), 33% on Yb and 28% on Pr. Under 40 cm⁻¹ the fit can be off by tens of cm⁻¹, and can hide a weak instability. A mode can be low because its atoms are heavy, so these shares needn't show which atom is held most loosely.", "The fitted force constants give no imaginary phonon.", "Its stability wasn't tested further by a spectrum from frozen waves.", "The remaining notes are on the crystal's structure and ground state.", "With an open 4f shell on Yb, the crystal may really have a gap: in our tests r²SCAN left none in NaYbS₂, to which HSE06 gave 2.2 eV.", "Spin–orbit coupling takes the ground state's density of states at the Fermi level from 0.30 to 0.45 per eV per atom."]}, "run_times": {"this_property": ["Drawing of randomly displaced supercells: 2 s on 4 vCPUs (AMD EPYC).", "Our DFT code, r²SCAN+rVV10 single point, 66 runs (spin-polarised): from 2.1 min (60 atoms, 2×2×2 k-mesh) to 20 min (60 atoms, 36 k-points) on 16 vCPUs (AMD EPYC), summing to 8.4 h.", "Our DFT code, r²SCAN+rVV10 single point, 2 runs (100 atoms, 20 k-points, spin-polarised): 17 to 23 min each on 32 vCPUs.", "phono3py and FourPhonon, phonon Boltzmann transport with three-phonon scattering and randomly sampled four-phonon processes, after a fit of force constants to given forces (10 atoms, 1,050 three-phonon q-points): 5.6 min on 16 vCPUs (AMD EPYC).", "Together these used 157 vCPU-hours."]}}